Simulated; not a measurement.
{"material": "Cd(0001) on Ta₃N₅(110) (pseudobrookite structure)", "family": "metal films on covalent crystals", "design": {"metal": "Cd(0001)", "substrate": "Ta3N5(110)"}, "interface": "Cd(0001) on Ta₃N₅(110) (pseudobrookite structure)", "metal_structure": "hcp", "model": "A clean film on a clean face, at 0 K. It is strained to a common cell with at least six of its atoms to a layer, and never to a smaller one or a multiple of that, even where the two lattices match, so it usually meets the face at many different sites. The work of adhesion is the work to part them, or twice the metal's surface energy if that is less. The contact angle follows from it by the Young–Dupré equation.", "method": "r²SCAN+rVV10 with PAW at 450 eV, in the DFT code. The learned potential PET-MAD searched for the face's reconstruction and the film's placing, and DFT relaxed the lowest that it found, with the ceramic's lower half held and the film's outer layers rigid. There is no dipole correction. Each material's crystal and surface energy, and an insulator's band edges, were calculated once beforehand, and aren't among this design's timed runs.", "check_against_measurements": {"summary": "This method failed its check. The work of adhesion was compared with published wetting, mostly read at second hand. Nearly all is of liquid drops, whose works were divided by 0.78, the median ratio of the liquids' measured tensions to the calculated surface energies. On 27 pairs, changes were 0.65 J/m² off, where 0.45 was allowed and predicting none gives 0.61, and the values were 0.7 J/m² too high on average, perhaps because the measured faces were oxidised. Changes of metal on one crystal were 0.44 off, against 0.70, and changes of crystal 0.92, against 0.36. The angle was not scored, and the height and the barrier are unchecked. Only six of the listed crystals were compared, and no film of Sb, Bi or a compound.", "properties": {}}, "known_limit": "The work to part is the strained film's, while the metal's surface energy is the unstrained one. The contact angle, the cap on the work of adhesion and any interface energy therefore mix the two, and may be biased where the strain changes the film's area by over 5%, as it does in this cell. The size of that bias wasn't calculated.", "warnings": ["A barrier below about 1 eV may be no barrier at all, since r²SCAN's Fermi level stops near its own conduction edge, which lies up to 0.8 eV below HSE06's."], "work_of_adhesion_J_per_m2": 0.74, "work_to_part_J_per_m2": 0.74, "work_to_part_before_sides_relax_J_per_m2": 0.84, "work_to_part_by_PET_MAD_J_per_m2": 0.38, "given_back_as_sides_relax_J_per_m2": {"film": 0.03, "ceramic": 0.07}, "contact_angle_degrees": 52, "metal_surface_energy_J_per_m2": 0.46, "ceramic_surface_energy_mean_of_both_faces_J_per_m2": 1.48, "first_layer_above_highest_ceramic_atom_angstrom": 2.29, "first_layer_to_nearest_ceramic_atom": {"Cd–N": {"least_angstrom": 2.32, "mean_angstrom": 3.01, "film_atoms": 14, "film_atoms_near_the_least": 6, "near_means_within_angstrom": 0.35}, "Cd–Ta": {"least_angstrom": 3.18, "mean_angstrom": 3.39, "film_atoms": 14, "film_atoms_near_the_least": 12, "near_means_within_angstrom": 0.35}}, "in_the_top_angstrom_of_a_cell_of_the_bare_face": "5 N and 3 Ta", "area_angstrom2": 112.4, "film_principal_strains": [0.0646, -0.0117], "angle_as_laid_between_film_shortest_in_plane_bond_and_face_shortest_repeat_degrees": 28.2, "k_mesh": [5, 2, 1], "electron_barrier_with_HSE06_edges_eV": 0.35, "ceramic_HSE06_gap_on_its_mesh_eV": 2.29, "barrier_range_over_the_middle_atoms_eV": 0.13, "barrier_definition": "The bulk's HSE06 conduction edge, lined up on the electrostatic potential at the slab's middle atoms, less the slab's r²SCAN+rVV10 Fermi level. The range is the span of those atoms' line-ups. That span is between single sites of a thin, relaxed slab, and isn't the mean's error. In 173 test designs the innermost atoms alone moved the mean by at most about 0.25 eV.", "bulk_HSE06_and_r2SCAN_edges_seconds_on_16_CPUs": 50, "crystals": ["Ta₃N₅ is indexed in Cmcm, with a = 3.869 Å, b = 10.242 Å, c = 10.269 Å, as DFT relaxed it. It started from the Crystallography Open Database's entry 1005006, which PET-MAD relaxed first."], "structure_relaxed_by_PET_MAD": {"cell_angstrom": [[0.0, 5.474, 0.0], [-20.538, 0.0, 0.0], [0.0, 0.0, 31.353]], "elements": ["N", "N", "N", "N", "N", "N", "Ta", "Ta", "Ta", "Ta", "Ta", "Ta", "N", "N", "N", "N", "N", "N", "N", "N", "Ta", "Ta", "Ta", "Ta", "Ta", "Ta", "N", "N", "N", "N", "N", "N", "N", "N", "N", "N", "N", "N", "Ta", "Ta", "Ta", "Ta", "Ta", "Ta", "N", "N", "N", "N", "N", "N", "N", "N", "Ta", "Ta", "Ta", "Ta", "Ta", "Ta", "N", "N", "N", "N", "N", "N", "N", "N", "N", "N", "N", "N", "Ta", "Ta", "Ta", "Ta", "Ta", "Ta", "N", "N", "N", "N", "N", "N", "N", "N", "Ta", "Ta", "Ta", "Ta", "Ta", "Ta", "N", "N", "N", "N", "N", "N", "Cd", "Cd", "Cd", "Cd", "Cd", "Cd", "Cd", "Cd", "Cd", "Cd", "Cd", "Cd", "Cd", "Cd", "Cd", "Cd", "Cd", "Cd", "Cd", "Cd", "Cd", "Cd", "Cd", "Cd", "Cd", "Cd", "Cd", "Cd", "Cd", "Cd", "Cd", "Cd", "Cd", "Cd", "Cd", "Cd", "Cd", "Cd", "Cd", "Cd", "Cd", "Cd", "Cd", "Cd", "Cd", "Cd", "Cd", "Cd", "Cd", "Cd", "Cd", "Cd", "Cd", "Cd", "Cd", "Cd"], "positions_angstrom": [[-0.776, 0.036, 5.5], [-11.045, 0.036, 5.5], [-4.36, 0.037, 5.501], [-14.629, 0.037, 5.501], [-7.702, 4.826, 5.829], [-17.972, 4.826, 5.829], [-2.567, 4.678, 6.057], [-12.836, 4.678, 6.057], [-5.754, 4.143, 6.212], [-16.023, 4.143, 6.212], [-9.651, 4.142, 6.213], [-19.92, 4.142, 6.213], [-1.256, 3.118, 6.431], [-11.525, 3.118, 6.431], [-3.881, 3.115, 6.414], [-14.15, 3.115, 6.414], [-9.062, 2.206, 6.679], [-19.332, 2.206, 6.679], [-6.342, 2.207, 6.684], [-16.611, 2.207, 6.684], [-4.527, 1.451, 7.017], [-14.796, 1.451, 7.017], [-0.609, 1.45, 7.02], [-10.878, 1.45, 7.02], [-7.702, 0.859, 7.236], [-17.971, 0.859, 7.236], [-2.568, 0.352, 7.558], [-12.837, 0.352, 7.558], [-9.551, 5.156, 7.774], [-19.82, 5.156, 7.774], [-5.855, 5.155, 7.775], [-16.124, 5.155, 7.775], [-0.764, 1.585, 9.109], [-11.033, 1.585, 9.109], [-4.371, 1.586, 9.109], [-14.64, 1.586, 9.109], [-7.702, 0.893, 9.326], [-17.972, 0.893, 9.326], [-2.568, 0.529, 9.588], [-12.837, 0.529, 9.588], [-5.751, 5.379, 9.769], [-16.02, 5.379, 9.769], [-9.652, 5.379, 9.769], [-19.921, 5.379, 9.769], [-1.223, 4.551, 10.082], [-11.492, 4.551, 10.082], [-3.912, 4.551, 10.082], [-14.181, 4.551, 10.082], [-9.046, 3.642, 10.384], [-19.316, 3.644, 10.391], [-6.358, 3.642, 10.384], [-16.629, 3.642, 10.386], [-4.528, 2.812, 10.656], [-14.796, 2.813, 10.66], [-0.606, 2.812, 10.663], [-10.878, 2.81, 10.659], [-7.705, 2.178, 10.88], [-17.97, 2.173, 10.888], [-2.566, 1.818, 11.161], [-12.834, 1.825, 11.158], [-9.492, 1.147, 11.398], [-19.757, 1.148, 11.41], [-5.91, 1.15, 11.395], [-16.187, 1.148, 11.405], [-0.758, 3.086, 12.714], [-11.013, 3.077, 12.708], [-4.378, 3.084, 12.701], [-14.654, 3.077, 12.706], [-7.702, 2.4, 12.963], [-17.97, 2.418, 12.99], [-2.572, 1.904, 13.205], [-12.829, 1.918, 13.209], [-5.765, 1.298, 13.459], [-16.022, 1.302, 13.476], [-9.641, 1.299, 13.467], [-19.915, 1.298, 13.481], [-1.206, 0.554, 13.801], [-11.474, 0.55, 13.784], [-3.926, 0.553, 13.783], [-14.192, 0.558, 13.794], [-9.028, 5.123, 14.146], [-19.299, 5.117, 14.166], [-6.371, 5.123, 14.142], [-16.642, 5.116, 14.15], [-4.494, 4.111, 14.26], [-14.746, 4.117, 14.263], [-0.649, 4.11, 14.278], [-10.912, 4.113, 14.266], [-7.703, 3.589, 14.459], [-17.964, 3.58, 14.496], [-2.583, 3.433, 14.72], [-12.828, 3.448, 14.69], [-9.504, 2.707, 15.001], [-19.797, 2.708, 15.02], [-5.892, 2.708, 14.989], [-16.14, 2.706, 15.022], [-1.64, 5.456, 17.645], [-0.087, 8.014, 17.274], [-4.564, 5.41, 17.621], [-3.018, 8.169, 17.128], [-7.581, 5.287, 17.608], [-6.06, 8.006, 17.308], [-10.571, 5.344, 17.655], [-9.109, 7.981, 17.328], [-13.501, 5.289, 17.602], [-12.098, 8.045, 17.469], [-16.388, 5.236, 17.651], [-15.0, 7.911, 17.18], [-19.274, 5.291, 17.646], [-17.807, 7.992, 17.986], [-3.15, 6.01, 20.399], [-1.718, 8.78, 20.153], [-6.076, 5.96, 20.348], [-4.613, 8.675, 20.086], [-9.006, 6.014, 20.362], [-7.525, 8.693, 20.208], [-11.945, 6.071, 20.392], [-10.442, 8.761, 20.207], [-14.865, 6.116, 20.364], [-13.382, 8.816, 20.275], [-17.814, 6.091, 20.448], [-16.29, 8.863, 20.398], [-0.226, 6.127, 20.386], [-19.352, 8.878, 20.407], [-1.666, 5.278, 23.068], [-0.199, 8.015, 23.068], [-4.6, 5.278, 23.068], [-3.133, 8.015, 23.068], [-7.534, 5.278, 23.068], [-6.067, 8.015, 23.068], [-10.468, 5.278, 23.068], [-9.001, 8.015, 23.068], [-13.402, 5.278, 23.068], [-11.935, 8.015, 23.068], [-16.336, 5.278, 23.068], [-14.869, 8.015, 23.068], [-19.27, 5.278, 23.068], [-17.803, 8.015, 23.068], [-3.133, 6.19, 25.853], [-1.666, 8.928, 25.853], [-6.067, 6.19, 25.853], [-4.6, 8.928, 25.853], [-9.001, 6.19, 25.853], [-7.534, 8.928, 25.853], [-11.935, 6.19, 25.853], [-10.468, 8.928, 25.853], [-14.869, 6.19, 25.853], [-13.402, 8.928, 25.853], [-17.803, 6.19, 25.853], [-16.336, 8.928, 25.853], [-0.199, 6.19, 25.853], [-19.27, 8.928, 25.853]]}, "structure_relaxed_by_DFT": {"cell_angstrom": [[0.0, 5.474, 0.0], [-20.538, 0.0, 0.0], [0.0, 0.0, 31.353]], "elements": ["N", "N", "N", "N", "N", "N", "Ta", "Ta", "Ta", "Ta", "Ta", "Ta", "N", "N", "N", "N", "N", "N", "N", "N", "Ta", "Ta", "Ta", "Ta", "Ta", "Ta", "N", "N", "N", "N", "N", "N", "N", "N", "N", "N", "N", "N", "Ta", "Ta", "Ta", "Ta", "Ta", "Ta", "N", "N", "N", "N", "N", "N", "N", "N", "Ta", "Ta", "Ta", "Ta", "Ta", "Ta", "N", "N", "N", "N", "N", "N", "N", "N", "N", "N", "N", "N", "Ta", "Ta", "Ta", "Ta", "Ta", "Ta", "N", "N", "N", "N", "N", "N", "N", "N", "Ta", "Ta", "Ta", "Ta", "Ta", "Ta", "N", "N", "N", "N", "N", "N", "Cd", "Cd", "Cd", "Cd", "Cd", "Cd", "Cd", "Cd", "Cd", "Cd", "Cd", "Cd", "Cd", "Cd", "Cd", "Cd", "Cd", "Cd", "Cd", "Cd", "Cd", "Cd", "Cd", "Cd", "Cd", "Cd", "Cd", "Cd", "Cd", "Cd", "Cd", "Cd", "Cd", "Cd", "Cd", "Cd", "Cd", "Cd", "Cd", "Cd", "Cd", "Cd", "Cd", "Cd", "Cd", "Cd", "Cd", "Cd", "Cd", "Cd", "Cd", "Cd", "Cd", "Cd", "Cd", "Cd"], "positions_angstrom": [[-0.776, 0.036, 5.5], [-11.045, 0.036, 5.5], [-4.36, 0.037, 5.501], [-14.629, 0.037, 5.501], [-7.702, 4.826, 5.829], [-17.972, 4.826, 5.829], [-2.567, 4.678, 6.057], [-12.836, 4.678, 6.057], [-5.754, 4.143, 6.212], [-16.023, 4.143, 6.212], [-9.651, 4.142, 6.213], [-19.92, 4.142, 6.213], [-1.256, 3.118, 6.431], [-11.525, 3.118, 6.431], [-3.881, 3.115, 6.414], [-14.15, 3.115, 6.414], [-9.062, 2.206, 6.679], [-19.332, 2.206, 6.679], [-6.342, 2.207, 6.684], [-16.611, 2.207, 6.684], [-4.527, 1.451, 7.017], [-14.796, 1.451, 7.017], [-0.609, 1.45, 7.02], [-10.878, 1.45, 7.02], [-7.702, 0.859, 7.236], [-17.971, 0.859, 7.236], [-2.568, 0.352, 7.558], [-12.837, 0.352, 7.558], [-9.551, 5.156, 7.774], [-19.82, 5.156, 7.774], [-5.855, 5.155, 7.775], [-16.124, 5.155, 7.775], [-0.764, 1.585, 9.109], [-11.033, 1.585, 9.109], [-4.371, 1.586, 9.109], [-14.64, 1.586, 9.109], [-7.702, 0.893, 9.326], [-17.972, 0.893, 9.326], [-2.568, 0.529, 9.588], [-12.837, 0.529, 9.588], [-5.751, 5.379, 9.769], [-16.02, 5.379, 9.769], [-9.652, 5.379, 9.769], [-19.921, 5.379, 9.769], [-1.223, 4.551, 10.082], [-11.492, 4.551, 10.082], [-3.912, 4.551, 10.082], [-14.181, 4.551, 10.082], [-9.041, 3.643, 10.369], [-19.31, 3.644, 10.381], [-6.361, 3.644, 10.371], [-16.632, 3.644, 10.382], [-4.529, 2.817, 10.682], [-14.802, 2.817, 10.686], [-0.601, 2.818, 10.686], [-10.873, 2.817, 10.681], [-7.702, 2.203, 10.902], [-17.97, 2.196, 10.928], [-2.567, 1.846, 11.128], [-12.835, 1.848, 11.128], [-9.5, 1.149, 11.362], [-19.763, 1.146, 11.383], [-5.901, 1.149, 11.362], [-16.177, 1.147, 11.382], [-0.748, 3.042, 12.706], [-10.995, 3.028, 12.703], [-4.398, 3.03, 12.703], [-14.656, 3.041, 12.707], [-7.7, 2.362, 12.934], [-17.97, 2.386, 12.977], [-2.577, 1.899, 13.193], [-12.822, 1.906, 13.193], [-5.744, 1.286, 13.421], [-16.001, 1.311, 13.453], [-9.652, 1.289, 13.423], [-19.935, 1.304, 13.454], [-1.212, 0.511, 13.765], [-11.476, 0.505, 13.757], [-3.924, 0.502, 13.762], [-14.185, 0.518, 13.771], [-9.022, 5.076, 14.052], [-19.297, 5.104, 14.144], [-6.377, 5.075, 14.053], [-16.639, 5.103, 14.128], [-4.511, 4.108, 14.279], [-14.761, 4.115, 14.283], [-0.639, 4.111, 14.285], [-10.895, 4.114, 14.274], [-7.702, 3.551, 14.46], [-17.962, 3.572, 14.512], [-2.582, 3.333, 14.661], [-12.815, 3.346, 14.651], [-9.495, 2.637, 14.952], [-19.806, 2.659, 14.976], [-5.9, 2.636, 14.946], [-16.132, 2.663, 14.983], [-1.638, 5.495, 17.266], [-0.191, 8.174, 17.244], [-4.569, 5.321, 17.381], [-3.091, 8.155, 17.029], [-7.588, 5.204, 17.379], [-6.076, 7.925, 17.255], [-10.604, 5.337, 17.387], [-9.095, 7.933, 17.258], [-13.525, 5.548, 17.217], [-12.087, 8.198, 17.143], [-16.41, 5.479, 17.24], [-14.955, 8.234, 17.285], [-19.276, 5.44, 17.234], [-17.84, 8.163, 17.566], [-3.134, 5.88, 20.048], [-1.728, 8.629, 19.943], [-6.085, 5.905, 20.027], [-4.629, 8.605, 19.956], [-9.052, 5.939, 20.031], [-7.566, 8.659, 20.015], [-12.004, 5.932, 20.068], [-10.508, 8.653, 19.951], [-14.911, 5.994, 20.094], [-13.424, 8.681, 20.005], [-17.838, 6.024, 20.081], [-16.349, 8.778, 20.057], [-0.223, 5.969, 20.076], [-19.353, 8.761, 20.064], [-1.694, 5.25, 22.717], [-0.227, 7.987, 22.717], [-4.628, 5.25, 22.717], [-3.161, 7.987, 22.717], [-7.562, 5.25, 22.717], [-6.095, 7.987, 22.717], [-10.496, 5.25, 22.717], [-9.029, 7.987, 22.717], [-13.43, 5.25, 22.717], [-11.963, 7.987, 22.717], [-16.364, 5.25, 22.717], [-14.897, 7.987, 22.717], [-19.298, 5.25, 22.717], [-17.831, 7.987, 22.717], [-3.161, 6.162, 25.502], [-1.694, 8.899, 25.502], [-6.095, 6.162, 25.502], [-4.628, 8.899, 25.502], [-9.029, 6.162, 25.502], [-7.562, 8.899, 25.502], [-11.963, 6.162, 25.502], [-10.496, 8.899, 25.502], [-14.897, 6.162, 25.502], [-13.43, 8.899, 25.502], [-17.831, 6.162, 25.502], [-16.364, 8.899, 25.502], [-0.227, 6.162, 25.502], [-19.298, 8.899, 25.502]]}, "run_times": ["search of a film's placings with PET-MAD (152 atoms): 169 s on 16 vCPUs (AMD EPYC).", "r²SCAN+rVV10 relaxation of a slab, 5 runs (56 to 152 atoms): 102 to 1,907 s each on 16 vCPUs (AMD EPYC, Intel Xeon).", "r²SCAN+rVV10 levels of a slab (152 atoms): 294 s on 16 vCPUs (Intel Xeon)."]}